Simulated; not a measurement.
{"formula": "Sm5Ru19P12", "space_group": "P-62m", "property": "orbital make-up of the electronic states", "method": {"name": "r²SCAN, with Löwdin's projections of the states", "program": "our DFT code", "known_error": "In our tests on 61 crystals, our DFT code and VASP agreed within 0.05 eV on a centre and 1 point on a share nine times in ten, but another choice of orbitals often changes a share by 10 to 60% of itself, and typically moves a centre by 0.1 eV, or by 0.3 for an early metal's d and 0.7 for a metal's p."}, "notes": ["Our DFT code projects the states on free atoms' orbitals, made orthogonal by Löwdin's method, and our own script averages over energy, so counts and shares are approximate.", "A shell's centre is the mean energy of the middle 80% of its filled states, over all its element's atoms, and its marks are the means around their 10% and 90% points. Its count includes its share of the bonds, so a formally empty shell has one too.", "Energies are from the Fermi level, and states are counted down to −12 eV, or −17 for Sm 5d and P 3p. A shell may have gaps between its marks, so its centre is a mean and needn't be a level. Weight in a distant band can pull a mark far out, and the centre too.", "Densities of states are of both spins, and are converged to about 5%, except beside narrow peaks and in dips. Those at the Fermi level are averaged over about 0.1 eV, so beside a steep edge they take in its tail.", "The rest of the states lies in shells that aren't named, such as most elements' outer s, or in no orbital, as between the atoms. Most metals' empty p shells aren't projected on, so their neighbours' counts and shares take in part of that weight.", "The d shell of Sm is wide enough to take in part of the neighbours' states, so its weight in the filled states and at the Fermi level can be too high.", "The remaining notes are on the crystal's structure and ground state.", "Sm is calculated as trivalent, with its 4f electrons held in the core, so their moment and levels are left out. Its PAW file is pslibrary's, regenerated with an added f projector that was set by agreement with VASP."], "structure": {"cell": {"a": 12.504, "c": 3.985}, "sites": [["Sm", "2c", "1/3", "2/3", 0], ["Sm", "3g", 0.1841, 0, 0.5], ["Ru", "1a", 0, 0, 0], ["Ru", "3f", 0.555, 0, 0], ["Ru", "3g", 0.7159, 0, 0.5], ["Ru", "6j", 0.1849, 0.8068, 0], ["Ru", "6k", 0.1247, 0.492, 0.5], ["P", "3f", 0.3746, 0, 0], ["P", "3f", 0.8134, 0, 0], ["P", "6k", 0.1715, 0.6952, 0.5]], "relaxed_in": "r²SCAN", "starting_structure": "a calculated one from the Materials Project"}, "values": {"filled_shells": {"Sm 5d": {"electrons_per_atom": 2.2, "centre_eV": -2.81, "lower_mark_eV": null, "upper_mark_eV": -0.5}, "Ru 4d": {"electrons_per_atom": 7.4, "centre_eV": -2.59, "lower_mark_eV": -5.7, "upper_mark_eV": -0.6}, "P 3p": {"electrons_per_atom": 3.3, "centre_eV": -5.02, "lower_mark_eV": -6.5, "upper_mark_eV": -2.0}}, "states_at_the_fermi_level_per_eV_per_atom": 0.44, "mean_states_per_eV_per_atom_in_ranges_from_the_fermi_level": {"−1.5 to 0 eV": 1.03, "−0.3 to 0 eV": 0.73, "0 to 0.3 eV": 0.39, "0 to 1.5 eV": 0.38}, "shares_at_the_fermi_level_percent": {"Ru 4d": 71, "Sm 5d": 12, "P 3p": 9, "the rest": 8}, "states_at_the_fermi_level_per_eV_per_atom_of_its_element": {"Sm 5d": 0.37, "Ru 4d": 0.59, "P 3p": 0.12}}, "ground_state": {"method": "r²SCAN", "program": "our DFT code", "energy_above_hull_meV_per_atom": 0, "magnetic_order_without_4f_moments": "none"}, "notes_on_the_results": {"notes": ["Part of Sm 5d lies far down, among the s bands, which pull its lower mark down to −8.4 eV, so that isn't given as a value.", "Within 1.5 eV of the Fermi level the density of states, per eV and atom and averaged over about 0.1 eV, is highest (1.36) at the lower end of that range. Within 1.5 eV of the Fermi level it is lowest (0.21) at +0.75 eV."]}, "run_times": {"this_property": ["Our DFT code, r²SCAN single point with density of states (36 atoms, 144 k-points, 612-point k-mesh for the density of states): 3.1 min on 16 vCPUs (AMD EPYC)."]}}